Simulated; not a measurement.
{"material": "amorphous Ta₇₈Ni₂₂", "nominal_atomic_percent": {"Ni": 22.0, "Ta": 78.0}, "how_its_cells_were_made": "The learned potential PET-MAD-S 1.6 cooled 6 melts of about 100 atoms (starting temperature 2500 to 2900 K) at 20 to 23 K/ps, with its pressure corrected to DFT's, to 45% of their starting temperature, and then to 300 K in a few ps. VASP, in r²SCAN at one k-point, without spin, then relaxed each glass's atoms and volume at 0 K. So fast a quench leaves more disorder than a real glass has, and the composition may really crystallise or unmix.", "cell": "Number 5 of 6. One cell's values scatter about the glass's.", "atoms_in_the_cell": {"Ni": 22, "Ta": 78}, "structure": {"method": "A learned potential's quench, relaxed in r²SCAN by VASP.", "cubic_cell_side_angstrom": 11.888, "positions_angstrom": {"Ni": [[3.98, 1.24, 6.92], [1.89, 7.08, 6.15], [8.63, 3.71, 2.19], [6.01, 10.98, 9.47], [6.73, 9.41, 7.62], [11.65, 4.23, 3.94], [1.1, 7.12, 1.44], [6.57, 2.6, 5.91], [10.33, 6.19, 4.57], [4.92, 3.17, 7.76], [10.86, 5.61, 2.21], [10.37, 0.67, 6.24], [0.88, 10.96, 9.01], [11.68, 5.08, 0.02], [8.14, 7.84, 0.8], [10.55, 7.33, 0.52], [4.38, 3.21, 5.42], [7.99, 9.11, 3.04], [6.28, 4.78, 1.9], [2.65, 1.62, 4.91], [10.99, 3.23, 1.79], [5.83, 7.29, 5.93]], "Ta": [[3.74, 7.9, 4.65], [3.06, 8.96, 0.92], [0.85, 6.59, 3.8], [7.36, 0.17, 11.15], [10.42, 8.16, 2.88], [0.64, 6.98, 10.85], [9.52, 5.92, 7.27], [3.58, 10.99, 8.5], [0.53, 11.72, 4.65], [4.12, 5.61, 6.67], [11.08, 8.34, 5.6], [1.47, 9.32, 3.5], [8.84, 10.09, 5.51], [9.45, 6.93, 10.15], [2.3, 1.45, 9.5], [11.14, 4.56, 9.22], [6.86, 7.0, 8.5], [11.6, 1.7, 8.68], [8.72, 11.75, 8.32], [3.42, 10.81, 5.32], [6.59, 6.36, 11.47], [10.19, 10.96, 3.38], [4.43, 4.14, 0.32], [6.27, 9.57, 0.56], [2.19, 9.0, 9.92], [4.14, 11.22, 11.46], [10.93, 9.29, 10.2], [5.38, 1.06, 1.3], [5.01, 8.61, 10.06], [1.63, 9.4, 6.74], [3.63, 6.25, 2.39], [2.41, 4.52, 4.62], [2.08, 4.13, 10.37], [11.74, 7.55, 8.24], [4.2, 8.56, 7.4], [7.0, 2.13, 8.6], [9.22, 10.14, 0.81], [8.85, 4.26, 4.81], [0.18, 9.48, 0.93], [6.91, 2.5, 3.27], [6.03, 11.83, 7.13], [11.78, 2.5, 11.48], [5.64, 5.2, 4.27], [1.12, 2.3, 3.1], [1.37, 11.47, 11.36], [8.4, 6.11, 2.52], [10.43, 11.8, 10.76], [7.86, 9.31, 10.23], [10.0, 1.85, 3.7], [6.12, 9.8, 5.15], [8.08, 7.28, 5.21], [6.09, 7.62, 2.81], [3.43, 6.57, 11.39], [6.96, 3.15, 11.66], [9.09, 1.44, 1.0], [4.73, 10.1, 2.79], [0.27, 5.23, 6.47], [5.14, 0.74, 4.33], [8.07, 4.64, 9.42], [7.48, 11.57, 2.8], [0.0, 2.56, 5.8], [1.72, 4.49, 1.45], [8.04, 0.82, 5.44], [2.49, 6.42, 8.72], [11.1, 10.59, 7.38], [2.69, 11.85, 2.46], [1.59, 0.51, 6.99], [2.64, 1.92, 0.47], [9.15, 8.67, 7.86], [9.28, 2.29, 10.12], [5.07, 4.91, 9.49], [9.37, 4.58, 0.04], [6.87, 4.78, 6.86], [3.93, 3.0, 2.85], [11.72, 0.36, 1.6], [4.83, 1.85, 10.23], [2.39, 3.39, 7.39], [9.33, 2.94, 7.26]]}}, "density": {"method": "The volume that VASP's r²SCAN gave after the learned potential's quench.", "known_error": "Against 31 measured amorphous metals it was 3% high on average, and its root-mean-square error in a change was 9%.", "g_per_cm3": 15.2}, "resistivity": {"method": "Calculated by the Kubo–Greenwood formula, in r²SCAN without spin, by our plane-wave PAW DFT code, at 500 eV on a shifted 3×3×3 mesh. The formula's delta function is broadened to a half-width of 0.1 eV at 1/e of its height. The conductivity is averaged over the axes. The structure is VASP's relaxed one, with no thermal motion, so the temperature enters only by the Fermi function. Spin–orbit coupling, localisation beyond the cell, and a real sample's impurities, voids and surfaces are left out.", "known_error": "It narrowly missed our bar on 93 measured amorphous metals with under 40% of Mn, Fe and Co. It was about 10% low on average, and the root-mean-square error of the logarithm was 26% (32% among films), against 53% for one constant. By a split made afterwards, the 71 that are based on transition metals give 21% against 28%, with 83% of clearly different pairs in the right order, where our bar is 85%. All ten that measure over 300 µΩ cm came out at 0.4 to 0.7 of that. Only one of the 93 held nitrogen, and none was a boride or phosphide of an early transition metal.", "at_300_k_microohm_cm": 151.0, "at_other_broadenings_microohm_cm": {"0.05 eV": 156.0, "0.2 eV": 146.0, "0.4 eV": 143.0}, "notes_on_the_results": {"cautions": ["Among the checked alloys that were calculated at 100 to 200 µΩ cm, one constant did as well as this method (22%), so a small difference from another such alloy may not be real."]}}, "density_of_states": {"method": "Our sums over the same levels, in r²SCAN without spin, by our plane-wave PAW DFT code, each broadened by exp(−x²/s²) with s = 0.15 eV, and counting both spins.", "known_error": "It wasn't checked against measurements. A measured Sommerfeld coefficient is larger than the bare one, by the electrons' coupling to vibrations and spins.", "at_the_fermi_level_per_ev_and_atom": 0.85}, "run_times": ["r²SCAN ground state and Kubo–Greenwood sums in our DFT code (100 atoms): 365 s on 16 vCPUs (AMD EPYC)."]}